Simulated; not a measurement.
{"formula": "C9H21Bi", "space_group": "Pc", "property": "Bader charges", "method": {"name": "r²SCAN+rVV10, with Bader's analysis of the density", "program": "our DFT code", "known_error": "In our tests on over 100 crystals, our DFT code's and VASP's mean charges of an element differed by 0.01 e in the median, and by about 0.3 e at most, in perchlorates, where our DFT code's match a calculation with all the electrons."}, "notes": ["Sites are numbered by element in the order of the structure's list, and are given only where an element's atoms differ by 0.05 e or more.", "A Bader charge is not an oxidation state: in a salt it's usually smaller, and in an alloy it also counts how the atoms share the space.", "Our own script averages the atoms' charges, and gives any maximum of the density on a bond between two like atoms of a non-metal or metalloid to those atoms.", "The values leave out spin–orbit coupling.", "The remaining notes are on the crystal's structure and ground state.", "Without spin–orbit coupling, the gap in r²SCAN+rVV10 of a compound of Pb, Bi or Po can be far wider than the real one, as it is in PbTe and Bi₂Te₃.", "With spin–orbit coupling a gap in r²SCAN+rVV10 is usually too narrow, so it needn't be nearer the real one than the gap without."], "values": {"mean_charges_e": {"C": -0.09, "Bi": 0.86, "H": 0.0}, "charges_of_unlike_sites_e": {"C1": -0.02, "C2": -0.01, "C3": -0.24, "C4": -0.01, "C5": -0.24, "C6": -0.02, "C7": -0.24, "C8": -0.01, "C9": -0.01}, "mean_basin_volumes_Å3": {"C": 9.6, "Bi": 33.4, "H": 7.0}}, "structure": {"cell": {"a": 7.551, "b": 9.792, "c": 8.753, "beta": 124.12}, "sites": [["C", "2a", 0, 0.0102, 0], ["C", "2a", 0.0067, 0.2135, 0.6417], ["C", "2a", 0.1377, 0.0919, 0.6524], ["C", "2a", 0.1968, 0.4235, 0.4152], ["C", "2a", 0.2449, 0.2799, 0.3831], ["C", "2a", 0.3709, 0.2826, 0.2956], ["C", "2a", 0.5467, 0.3205, 0.8531], ["C", "2a", 0.5899, 0.2674, 0.034], ["C", "2a", 0.7428, 0.3872, 0.8775], ["Bi", "2a", 0.429, 0.1452, 0.6436], ["H", "2a", 0.1062, 0.4258, 0.4778], ["H", "2a", 0.0882, 0.1014, 0.0078], ["H", "2a", 0.1016, 0.2893, 0.7493], ["H", "2a", 0.0953, 0.2235, 0.294], ["H", "2a", 0.1028, 0.4787, 0.2836], ["H", "2a", 0.2119, 0.042, 0.7871], ["H", "2a", 0.2804, 0.3342, 0.1611], ["H", "2a", 0.3439, 0.4818, 0.5043], ["H", "2a", 0.4121, 0.1804, 0.2744], ["H", "2a", 0.4139, 0.393, 0.7909], ["H", "2a", 0.4473, 0.2235, 0.0176], ["H", "2a", 0.5212, 0.3388, 0.3818], ["H", "2a", 0.6468, 0.3494, 0.137], ["H", "2a", 0.7145, 0.4228, 0.7471], ["H", "2a", 0.7135, 0.1883, 0.094], ["H", "2a", 0.7935, 0.4761, 0.9697], ["H", "2a", 0.8785, 0.3167, 0.9394], ["H", "2a", 0.865, 0.0434, 0.0057], ["H", "2a", 0.9296, 0.2643, 0.5077], ["H", "2a", 0.8778, 0.1799, 0.6562], ["H", "2a", 0.9302, 0.0352, 0.3633]], "relaxed_in": "r²SCAN+rVV10", "starting_structure": "a measured one from the Crystallography Open Database"}, "ground_state": {"method": "r²SCAN+rVV10", "program": "our DFT code", "energy_above_hull_meV_per_atom": 105, "magnetic_order": "none"}, "notes_on_the_results": {"notes": ["The remaining notes are on the crystal's structure and ground state.", "Its volume ends 6% smaller than in the measured structure from which it began. The calculation leaves out thermal and zero-point expansion."]}, "run_times": {"this_property": ["Our DFT code, r²SCAN+rVV10 single point with Bader charges (62 atoms, 72 k-points): 29 s on 16 vCPUs (AMD EPYC)."]}}